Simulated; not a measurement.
{"formula": "ScCu5Zn7", "space_group": "Imm2", "property": "electric field gradients and quadrupole couplings", "method": {"name": "r²SCAN", "program": "dft", "known_error": "In our tests on 74 crystals, 83 quadrupole couplings of various elements lay typically 10% from the measured ones, and within 25% four times in five, though small ones can be far off."}, "notes": ["The gradients are for atoms at rest. Vzz is the tensor's principal value of largest size. A coupling is the size of eQVzz/h, for the isotope's tabulated quadrupole moment Q (Stone, IAEA, INDC(NDS)-0833, 2021). A site's number counts its element's sites in the structure's order."], "caution": "Some of these results are doubtful; see the notes after them.", "structure": {"cell": {"a": 4.892, "b": 8.543, "c": 8.49}, "sites": [["Sc", "2a", 0, 0, 0], ["Cu", "2b", 0, 0.5, 0.2892], ["Cu", "8e", 0.2487, 0.2496, 0.7602], ["Zn", "2a", 0, 0, 0.3493], ["Zn", "2a", 0, 0, 0.6607], ["Zn", "2b", 0, 0.5, 0.7249], ["Zn", "4d", 0, 0.293, 0.5071], ["Zn", "4d", 0, 0.3467, 0.0138]], "relaxed_in": "r²SCAN", "starting_structure": "a calculated one from the Alexandria database"}, "values": {"sites": {"Sc": {"Vzz_1e21_V_per_m2": 0.8, "asymmetry": 0.11, "isotope": "45Sc", "quadrupole_coupling_size_MHz": 4.26, "highest_NQR_line_MHz": 0.912}, "Cu1": {"Vzz_1e21_V_per_m2": -3.75, "asymmetry": 0.41, "Vzz_axis": "along b", "isotope": "63Cu", "quadrupole_coupling_size_MHz": 20.0, "highest_NQR_line_MHz": 10.3}, "Cu2": {"Vzz_1e21_V_per_m2": 2.5, "asymmetry": 0.95, "Vzz_axis": "at 86° to its shortest bond (to Cu)", "isotope": "63Cu", "quadrupole_coupling_size_MHz": 13.3, "highest_NQR_line_MHz": 7.57}, "Zn1": {"Vzz_1e21_V_per_m2": -2.18, "asymmetry": 0.13, "isotope": "67Zn", "quadrupole_coupling_size_MHz": 6.43, "highest_NQR_line_MHz": 1.92}, "Zn2": {"Vzz_1e21_V_per_m2": -1.89, "asymmetry": 0.13, "isotope": "67Zn", "quadrupole_coupling_size_MHz": 5.59, "highest_NQR_line_MHz": 1.67}, "Zn3": {"Vzz_1e21_V_per_m2": 4.31, "asymmetry": 0.9, "isotope": "67Zn", "quadrupole_coupling_size_MHz": 12.7, "highest_NQR_line_MHz": 3.42}, "Zn4": {"Vzz_1e21_V_per_m2": -4.66, "asymmetry": 0.72, "isotope": "67Zn", "quadrupole_coupling_size_MHz": 13.7, "highest_NQR_line_MHz": 3.81}, "Zn5": {"Vzz_1e21_V_per_m2": -2.81, "asymmetry": 0.77, "isotope": "67Zn", "quadrupole_coupling_size_MHz": 8.29, "highest_NQR_line_MHz": 2.28}}}, "ground_state": {"method": "r²SCAN", "program": "dft", "energy_above_hull_meV_per_atom": 6, "magnetic_order": "none"}, "notes_on_the_results": {"notes": ["By Löwdin's projections, Cu1's d orbitals hold 9.79 electrons, and dxy + dx²−y² − (dxz + dyz)/2 − dz² is 0.00, with z along the axis of Vzz; Cu2's d orbitals hold 9.80 electrons, and dxy + dx²−y² − (dxz + dyz)/2 − dz² is −0.01, with z along the axis of Vzz. These counts move charge from anions to cations, so they compare only between sites with like neighbours, and to about 0.03 electron. A positive imbalance makes Vzz more positive, but uneven p orbitals, which aren't counted, often outweigh it.", "At Sc, Zn1, Zn2, Zn3, Zn4 and Zn5, a coarser mesh of k-points may change the gradient by up to a quarter, or by 0.04 × 10²¹ V/m² where it is small.", "Where the asymmetry is near 1, Vzz's sign and axis say little."]}, "run_times": {"this_property": ["r²SCAN single point with electric field gradients, 2 runs (13 atoms): 19 s (500 k-points) and 28 s (1,215 k-points) on 16 vCPUs (AMD EPYC).", "r²SCAN single point (13 atoms, 500 k-points): 24 s on 16 vCPUs (AMD EPYC).", "Together these used 19 vCPU-minutes."]}}